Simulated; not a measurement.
{"formula": "KAg2NbBr8", "space_group": "P-1", "property": "Bader charges", "method": {"name": "r²SCAN+rVV10, with Bader's analysis of the density", "program": "our DFT code", "known_error": "In our tests on over 100 crystals, our DFT code's and VASP's mean charges of an element differed by 0.01 e in the median, and by about 0.3 e at most, in perchlorates, where our DFT code's match a calculation with all the electrons."}, "notes": ["Sites are numbered by element in the order of the structure's list, and are given only where an element's atoms differ by 0.05 e or more.", "A Bader charge is not an oxidation state: in a salt it's usually smaller, and in an alloy it also counts how the atoms share the space.", "Our own script averages the atoms' charges, and gives any maximum of the density on a bond between two like atoms of a non-metal or metalloid to those atoms.", "The remaining notes are on the crystal's structure and ground state.", "r²SCAN+rVV10 puts Cu's and Ag's filled d levels too high, so such a compound's gap is typically 1 to 2 eV too narrow, and can close."], "values": {"mean_charges_e": {"K": 0.85, "Ag": 0.51, "Nb": 2.13, "Br": -0.5}, "charges_of_unlike_sites_e": {"Br1": -0.53, "Br2": -0.48, "Br3": -0.44, "Br4": -0.55}, "mean_basin_volumes_Å3": {"K": 22.1, "Ag": 22.5, "Nb": 12.3, "Br": 35.5}}, "structure": {"cell": {"a": 6.551, "b": 6.899, "c": 8.979, "alpha": 67.17, "beta": 80.88, "gamma": 77.86}, "sites": [["K", "1a", 0, 0, 0], ["Ag", "2i", 0.47, 0.4954, 0.8156], ["Nb", "1g", 0, 0.5, 0.5], ["Br", "2i", 0.0488, 0.5052, 0.7778], ["Br", "2i", 0.1303, 0.8498, 0.3667], ["Br", "2i", 0.3678, 0.2986, 0.4871], ["Br", "2i", 0.4736, 0.8233, 0.9068]], "relaxed_in": "r²SCAN+rVV10", "starting_structure": "a calculated one from the Alexandria database"}, "ground_state": {"method": "r²SCAN+rVV10", "program": "our DFT code", "energy_above_hull_meV_per_atom": 61, "magnetic_order": "none"}, "run_times": {"this_property": ["Our DFT code, r²SCAN+rVV10 single point with Bader charges (12 atoms, 120 k-points): 16 s on 16 vCPUs (Intel Xeon)."]}}